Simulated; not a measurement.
{"series": "Single H atoms in oxygen vacancies in amorphous In–Y oxide (In:Y = 5:1)", "what_changes": "the site, named by the metals about the O that was taken out", "about": "These values are gathered from the members' own records, and the series may have further members that aren't given here. A pair of members is compared in the methods that have both. The methods disagree on it if two put it in opposite orders, each by more than any stated margin, and it's otherwise too close to tell if one is within that margin. Signs are counted likewise. A percentage is null where the mean size is within the margin. Agreement between methods doesn't show that they're right.", "quantities": [{"quantity": "the level (+1/−1) from the conduction edge, in eV", "methods_and_checks": ["Plane-wave PAW DFT, in periodic amorphous cells of 52 to 72 metal atoms that a learned potential quenched and r²SCAN relaxed. r²SCAN found the structures, and the hybrids are single points there. DD-PBE0 has 1/ε∞ of exact exchange, and HISS is a double range-separated hybrid. \"HSE06, relaxed\" is no single point, but has each structure converged again in HSE06. At each charge DFT relaxed starting structures about the site, and for a full shell that stayed there a learned potential proposed more. The lowest form at the site was taken, which needn't be the lowest in the cell. Where hops were searched, it then settled, step by step, into any lower minimum that it reaches with its electrons kept, either over less than 0.2 eV or, if that minimum is no hop away, by a way no higher than its lowest hop. Values are for the settled form unless they say otherwise. Only forms with the H on metal were searched, and a hydroxyl beside trapped electrons may lie lower, as one did by 1.1 eV in r²SCAN in a cell of amorphous SnO₂. Further electrons count as the defect's if a metal within 4.2 Å of the H has a good share of them, so their trap may be a new bond beside it. Some starts at −1 moved metals, an O or the H by 1 to 3 Å to make room for one, and how fast such a form arises is unknown. The learned potential followed up only the first round of those starts, and only where that gave a new or lower form. A formation energy has the Fermi level at the conduction edge, counts O from ½O₂ and H from ½H₂ at rest, and has Kumagai and Oba's correction for a charge's images. A level (q/q′) is the Fermi level at which those charges tie. Levels are counted from the same method's conduction edge in the perfect cell, with its atoms at rest, so a negative one is in the gap and a positive one in the band. A site that has no such form, as one that traps nothing, has no value. A random sample of defects was repeated, across some tens of amorphous oxides of In or Sn with various other cations. From each method's conduction edge, 136 levels lay on average 0.53 eV higher in r²SCAN than in the RPA with G₀W₀'s edge, and 0.38 higher in HSE06 (20 and 14% of G₀W₀'s gap). DD-PBE0's and HISS's differed from the RPA's by 2 and 4% of it (root mean squares), though their gaps are 19 and 23% wider. None of those was a one-electron level, or that of a hydroxyl's own search. Shallow forms may ionise in a larger cell. Nothing that this method gives for defects in this film has been checked against measurements. Against six measured amorphous oxides with Sn or Mg, HSE06's gaps were on average 31% too narrow, and HISS's and DD-PBE0's 12 and 15% off (root mean squares). What follows is of the same method in oxides of In, Ga and Zn alone. We found no measured thermodynamic level or formation energy of this defect in an amorphous film, so those and their trends with composition are unchecked. In crystalline ZnO, r²SCAN makes H on an O site a shallow donor, as is observed. Five of hydrogen's harmonic wavenumbers in crystalline ZnO and In₂O₃ were 5.3% from measured ones in r²SCAN (root mean square, with the stretches' anharmonicity taken out), which just misses our bar of 5%. This defect's two were 8% low and 5% high. HSE06's gap of amorphous InGaZnO₄ is 21% under measured ones, and DD-PBE0's and HISS's are 8 to 9% over."], "members": [{"member": "cell 1, site 140 (In3Y)", "note": "Its trapped form is shallow in r²SCAN.", "r²SCAN": 0.59, "HSE06": 0.43, "DD-PBE0": 0.14, "HISS": 0.16}, {"member": "cell 2, site 88 (In3Y)", "r²SCAN": 0.7, "HSE06": 0.56, "DD-PBE0": 0.25, "HISS": 0.3, "HSE06, relaxed": 0.52}, {"member": "cell 3, site 62 (In2Y2)", "r²SCAN": 0.77, "HSE06": 0.59, "DD-PBE0": 0.28, "HISS": 0.33, "HSE06, relaxed": 0.56}, {"member": "cell 4, site 81 (In4)", "r²SCAN": 0.76, "HSE06": 0.68, "DD-PBE0": 0.37, "HISS": 0.48, "HSE06, relaxed": 0.65}, {"member": "cell 5, site 71 (In4)", "note": "Its trapped form is shallow in r²SCAN.", "r²SCAN": 0.75, "HSE06": 0.53, "DD-PBE0": 0.23, "HISS": 0.22, "HSE06, relaxed": 0.5}, {"member": "cell 6, site 131 (In4)", "note": "Its trapped form is shallow in r²SCAN.", "r²SCAN": 1.17, "HSE06": 1.02, "DD-PBE0": 0.72, "HISS": 0.78, "HSE06, relaxed": 0.97}], "agreement": {"margin": 0.05, "all methods": {"on_each_member's_sign": {"agree": 6, "disagree": 0}, "on_each_pair's_order": {"agree": 10, "disagree": 0, "too_close_to_tell": 5}}, "HSE06 against r²SCAN": {"on_each_member's_sign": {"agree": 6, "disagree": 0}, "on_each_pair's_order": {"agree": 10, "disagree": 0, "too_close_to_tell": 5}, "mean_difference": -0.155, "mean_absolute_difference_as_percent_of_the_mean_size": 19.6, "mean_absolute_difference_in_changes_between_members_as_percent_of_their_mean_size": 26.6}, "DD-PBE0 against r²SCAN": {"on_each_member's_sign": {"agree": 6, "disagree": 0}, "on_each_pair's_order": {"agree": 10, "disagree": 0, "too_close_to_tell": 5}, "mean_difference": -0.458, "mean_absolute_difference_as_percent_of_the_mean_size": 58.0, "mean_absolute_difference_in_changes_between_members_as_percent_of_their_mean_size": 24.7}, "HISS against r²SCAN": {"on_each_member's_sign": {"agree": 6, "disagree": 0}, "on_each_pair's_order": {"agree": 10, "disagree": 0, "too_close_to_tell": 5}, "mean_difference": -0.412, "mean_absolute_difference_as_percent_of_the_mean_size": 52.1, "mean_absolute_difference_in_changes_between_members_as_percent_of_their_mean_size": 45.8}, "HSE06, relaxed against r²SCAN": {"on_each_member's_sign": {"agree": 5, "disagree": 0}, "on_each_pair's_order": {"agree": 5, "disagree": 0, "too_close_to_tell": 5}, "mean_absolute_difference_as_percent_of_the_mean_size": 22.9, "mean_absolute_difference_in_changes_between_members_as_percent_of_their_mean_size": 32.3}}}, {"quantity": "the level (+1/−1) from the conduction edge once each charge has made the most downhill of its lowest few hops, if any, in eV", "methods_and_checks": ["Plane-wave PAW DFT, in periodic amorphous cells of 52 to 72 metal atoms that a learned potential quenched and r²SCAN relaxed. r²SCAN found the structures, and the hybrids are single points there. DD-PBE0 has 1/ε∞ of exact exchange, and HISS is a double range-separated hybrid. \"HSE06, relaxed\" is no single point, but has each structure converged again in HSE06. At each charge DFT relaxed starting structures about the site, and for a full shell that stayed there a learned potential proposed more. The lowest form at the site was taken, which needn't be the lowest in the cell. Where hops were searched, it then settled, step by step, into any lower minimum that it reaches with its electrons kept, either over less than 0.2 eV or, if that minimum is no hop away, by a way no higher than its lowest hop. Values are for the settled form unless they say otherwise. Only forms with the H on metal were searched, and a hydroxyl beside trapped electrons may lie lower, as one did by 1.1 eV in r²SCAN in a cell of amorphous SnO₂. Further electrons count as the defect's if a metal within 4.2 Å of the H has a good share of them, so their trap may be a new bond beside it. Some starts at −1 moved metals, an O or the H by 1 to 3 Å to make room for one, and how fast such a form arises is unknown. The learned potential followed up only the first round of those starts, and only where that gave a new or lower form. A formation energy has the Fermi level at the conduction edge, counts O from ½O₂ and H from ½H₂ at rest, and has Kumagai and Oba's correction for a charge's images. A level (q/q′) is the Fermi level at which those charges tie. Levels are counted from the same method's conduction edge in the perfect cell, with its atoms at rest, so a negative one is in the gap and a positive one in the band. A site that has no such form, as one that traps nothing, has no value. A random sample of defects was repeated, across some tens of amorphous oxides of In or Sn with various other cations. From each method's conduction edge, 136 levels lay on average 0.53 eV higher in r²SCAN than in the RPA with G₀W₀'s edge, and 0.38 higher in HSE06 (20 and 14% of G₀W₀'s gap). DD-PBE0's and HISS's differed from the RPA's by 2 and 4% of it (root mean squares), though their gaps are 19 and 23% wider. None of those was a one-electron level, or that of a hydroxyl's own search. Shallow forms may ionise in a larger cell. Nothing that this method gives for defects in this film has been checked against measurements. Against six measured amorphous oxides with Sn or Mg, HSE06's gaps were on average 31% too narrow, and HISS's and DD-PBE0's 12 and 15% off (root mean squares). What follows is of the same method in oxides of In, Ga and Zn alone. We found no measured thermodynamic level or formation energy of this defect in an amorphous film, so those and their trends with composition are unchecked. In crystalline ZnO, r²SCAN makes H on an O site a shallow donor, as is observed. Five of hydrogen's harmonic wavenumbers in crystalline ZnO and In₂O₃ were 5.3% from measured ones in r²SCAN (root mean square, with the stretches' anharmonicity taken out), which just misses our bar of 5%. This defect's two were 8% low and 5% high. HSE06's gap of amorphous InGaZnO₄ is 21% under measured ones, and DD-PBE0's and HISS's are 8 to 9% over."], "members": [{"member": "cell 1, site 140 (In3Y)", "note": "Its trapped form is shallow in r²SCAN.", "r²SCAN": 0.99, "HSE06": 0.87, "DD-PBE0": 0.57, "HISS": 0.54}, {"member": "cell 2, site 88 (In3Y)", "r²SCAN": 0.7, "HSE06": 0.56, "DD-PBE0": 0.25, "HISS": 0.3, "HSE06, relaxed": 0.52}, {"member": "cell 3, site 62 (In2Y2)", "r²SCAN": 0.77, "HSE06": 0.59, "DD-PBE0": 0.28, "HISS": 0.33, "HSE06, relaxed": 0.56}, {"member": "cell 4, site 81 (In4)", "r²SCAN": 0.76, "HSE06": 0.68, "DD-PBE0": 0.37, "HISS": 0.48, "HSE06, relaxed": 0.65}, {"member": "cell 5, site 71 (In4)", "note": "Its trapped form is shallow in r²SCAN.", "r²SCAN": 0.96, "HSE06": 0.88, "DD-PBE0": 0.57, "HISS": 0.52, "HSE06, relaxed": 0.86}, {"member": "cell 6, site 131 (In4)", "note": "Its trapped form is shallow in r²SCAN.", "r²SCAN": 1.17, "HSE06": 1.02, "DD-PBE0": 0.72, "HISS": 0.78, "HSE06, relaxed": 0.97}], "agreement": {"margin": 0.05, "all methods": {"on_each_member's_sign": {"agree": 6, "disagree": 0}, "on_each_pair's_order": {"agree": 11, "disagree": 0, "too_close_to_tell": 4}}, "HSE06 against r²SCAN": {"on_each_member's_sign": {"agree": 6, "disagree": 0}, "on_each_pair's_order": {"agree": 12, "disagree": 0, "too_close_to_tell": 3}, "mean_difference": -0.125, "mean_absolute_difference_as_percent_of_the_mean_size": 14.0, "mean_absolute_difference_in_changes_between_members_as_percent_of_their_mean_size": 22.6}, "DD-PBE0 against r²SCAN": {"on_each_member's_sign": {"agree": 6, "disagree": 0}, "on_each_pair's_order": {"agree": 12, "disagree": 0, "too_close_to_tell": 3}, "mean_difference": -0.432, "mean_absolute_difference_as_percent_of_the_mean_size": 48.4, "mean_absolute_difference_in_changes_between_members_as_percent_of_their_mean_size": 22.0}, "HISS against r²SCAN": {"on_each_member's_sign": {"agree": 6, "disagree": 0}, "on_each_pair's_order": {"agree": 11, "disagree": 0, "too_close_to_tell": 4}, "mean_difference": -0.4, "mean_absolute_difference_as_percent_of_the_mean_size": 44.9, "mean_absolute_difference_in_changes_between_members_as_percent_of_their_mean_size": 32.2}, "HSE06, relaxed against r²SCAN": {"on_each_member's_sign": {"agree": 5, "disagree": 0}, "on_each_pair's_order": {"agree": 8, "disagree": 0, "too_close_to_tell": 2}, "mean_difference": -0.16, "mean_absolute_difference_as_percent_of_the_mean_size": 18.3, "mean_absolute_difference_in_changes_between_members_as_percent_of_their_mean_size": 27.2}}}, {"quantity": "the formation energy at charge +1, in eV", "methods_and_checks": ["Plane-wave PAW DFT, in periodic amorphous cells of 52 to 72 metal atoms that a learned potential quenched and r²SCAN relaxed. r²SCAN found the structures, and the hybrids are single points there. DD-PBE0 has 1/ε∞ of exact exchange, and HISS is a double range-separated hybrid. \"HSE06, relaxed\" is no single point, but has each structure converged again in HSE06. At each charge DFT relaxed starting structures about the site, and for a full shell that stayed there a learned potential proposed more. The lowest form at the site was taken, which needn't be the lowest in the cell. Where hops were searched, it then settled, step by step, into any lower minimum that it reaches with its electrons kept, either over less than 0.2 eV or, if that minimum is no hop away, by a way no higher than its lowest hop. Values are for the settled form unless they say otherwise. Only forms with the H on metal were searched, and a hydroxyl beside trapped electrons may lie lower, as one did by 1.1 eV in r²SCAN in a cell of amorphous SnO₂. Further electrons count as the defect's if a metal within 4.2 Å of the H has a good share of them, so their trap may be a new bond beside it. Some starts at −1 moved metals, an O or the H by 1 to 3 Å to make room for one, and how fast such a form arises is unknown. The learned potential followed up only the first round of those starts, and only where that gave a new or lower form. A formation energy has the Fermi level at the conduction edge, counts O from ½O₂ and H from ½H₂ at rest, and has Kumagai and Oba's correction for a charge's images. A level (q/q′) is the Fermi level at which those charges tie. Levels are counted from the same method's conduction edge in the perfect cell, with its atoms at rest, so a negative one is in the gap and a positive one in the band. A site that has no such form, as one that traps nothing, has no value. A random sample of defects was repeated, across some tens of amorphous oxides of In or Sn with various other cations. From each method's conduction edge, 136 levels lay on average 0.53 eV higher in r²SCAN than in the RPA with G₀W₀'s edge, and 0.38 higher in HSE06 (20 and 14% of G₀W₀'s gap). DD-PBE0's and HISS's differed from the RPA's by 2 and 4% of it (root mean squares), though their gaps are 19 and 23% wider. None of those was a one-electron level, or that of a hydroxyl's own search. Shallow forms may ionise in a larger cell. Nothing that this method gives for defects in this film has been checked against measurements. Against six measured amorphous oxides with Sn or Mg, HSE06's gaps were on average 31% too narrow, and HISS's and DD-PBE0's 12 and 15% off (root mean squares). What follows is of the same method in oxides of In, Ga and Zn alone. We found no measured thermodynamic level or formation energy of this defect in an amorphous film, so those and their trends with composition are unchecked. In crystalline ZnO, r²SCAN makes H on an O site a shallow donor, as is observed. Five of hydrogen's harmonic wavenumbers in crystalline ZnO and In₂O₃ were 5.3% from measured ones in r²SCAN (root mean square, with the stretches' anharmonicity taken out), which just misses our bar of 5%. This defect's two were 8% low and 5% high. HSE06's gap of amorphous InGaZnO₄ is 21% under measured ones, and DD-PBE0's and HISS's are 8 to 9% over."], "members": [{"member": "cell 1, site 140 (In3Y)", "r²SCAN": 3.04, "HSE06": 2.87, "DD-PBE0": 3.19, "HISS": 3.36, "HSE06, relaxed": 2.92}, {"member": "cell 2, site 88 (In3Y)", "r²SCAN": 3.33, "HSE06": 3.3, "DD-PBE0": 3.61, "HISS": 3.96, "HSE06, relaxed": 3.32}, {"member": "cell 3, site 62 (In2Y2)", "r²SCAN": 3.42, "HSE06": 3.48, "DD-PBE0": 3.79, "HISS": 4.25, "HSE06, relaxed": 3.5}, {"member": "cell 4, site 81 (In4)", "r²SCAN": 3.32, "HSE06": 3.24, "DD-PBE0": 3.56, "HISS": 3.82, "HSE06, relaxed": 3.27}, {"member": "cell 5, site 71 (In4)", "r²SCAN": 3.32, "HSE06": 3.35, "DD-PBE0": 3.67, "HISS": 4.01, "HSE06, relaxed": 3.37}, {"member": "cell 6, site 131 (In4)", "r²SCAN": 3.14, "HSE06": 3.05, "DD-PBE0": 3.37, "HISS": 3.66, "HSE06, relaxed": 3.09}], "agreement": {"margin": 0.05, "all methods": {"on_each_member's_sign": {"agree": 6, "disagree": 0}, "on_each_pair's_order": {"agree": 12, "disagree": 0, "too_close_to_tell": 3}}, "HSE06 against r²SCAN": {"on_each_member's_sign": {"agree": 6, "disagree": 0}, "on_each_pair's_order": {"agree": 12, "disagree": 0, "too_close_to_tell": 3}, "mean_difference": -0.0467, "mean_absolute_difference_as_percent_of_the_mean_size": 2.4, "mean_absolute_difference_in_changes_between_members_as_percent_of_their_mean_size": 63.2}, "DD-PBE0 against r²SCAN": {"on_each_member's_sign": {"agree": 6, "disagree": 0}, "on_each_pair's_order": {"agree": 12, "disagree": 0, "too_close_to_tell": 3}, "mean_difference": 0.27, "mean_absolute_difference_as_percent_of_the_mean_size": 8.3, "mean_absolute_difference_in_changes_between_members_as_percent_of_their_mean_size": 60.7}, "HISS against r²SCAN": {"on_each_member's_sign": {"agree": 6, "disagree": 0}, "on_each_pair's_order": {"agree": 12, "disagree": 0, "too_close_to_tell": 3}, "mean_difference": 0.582, "mean_absolute_difference_as_percent_of_the_mean_size": 17.8, "mean_absolute_difference_in_changes_between_members_as_percent_of_their_mean_size": 130.8}, "HSE06, relaxed against r²SCAN": {"on_each_member's_sign": {"agree": 6, "disagree": 0}, "on_each_pair's_order": {"agree": 12, "disagree": 0, "too_close_to_tell": 3}, "mean_difference": -0.0167, "mean_absolute_difference_as_percent_of_the_mean_size": 1.8, "mean_absolute_difference_in_changes_between_members_as_percent_of_their_mean_size": 54.3}}}, {"quantity": "the formation energy at charge −1, in eV", "methods_and_checks": ["Plane-wave PAW DFT, in periodic amorphous cells of 52 to 72 metal atoms that a learned potential quenched and r²SCAN relaxed. r²SCAN found the structures, and the hybrids are single points there. DD-PBE0 has 1/ε∞ of exact exchange, and HISS is a double range-separated hybrid. \"HSE06, relaxed\" is no single point, but has each structure converged again in HSE06. At each charge DFT relaxed starting structures about the site, and for a full shell that stayed there a learned potential proposed more. The lowest form at the site was taken, which needn't be the lowest in the cell. Where hops were searched, it then settled, step by step, into any lower minimum that it reaches with its electrons kept, either over less than 0.2 eV or, if that minimum is no hop away, by a way no higher than its lowest hop. Values are for the settled form unless they say otherwise. Only forms with the H on metal were searched, and a hydroxyl beside trapped electrons may lie lower, as one did by 1.1 eV in r²SCAN in a cell of amorphous SnO₂. Further electrons count as the defect's if a metal within 4.2 Å of the H has a good share of them, so their trap may be a new bond beside it. Some starts at −1 moved metals, an O or the H by 1 to 3 Å to make room for one, and how fast such a form arises is unknown. The learned potential followed up only the first round of those starts, and only where that gave a new or lower form. A formation energy has the Fermi level at the conduction edge, counts O from ½O₂ and H from ½H₂ at rest, and has Kumagai and Oba's correction for a charge's images. A level (q/q′) is the Fermi level at which those charges tie. Levels are counted from the same method's conduction edge in the perfect cell, with its atoms at rest, so a negative one is in the gap and a positive one in the band. A site that has no such form, as one that traps nothing, has no value. A random sample of defects was repeated, across some tens of amorphous oxides of In or Sn with various other cations. From each method's conduction edge, 136 levels lay on average 0.53 eV higher in r²SCAN than in the RPA with G₀W₀'s edge, and 0.38 higher in HSE06 (20 and 14% of G₀W₀'s gap). DD-PBE0's and HISS's differed from the RPA's by 2 and 4% of it (root mean squares), though their gaps are 19 and 23% wider. None of those was a one-electron level, or that of a hydroxyl's own search. Shallow forms may ionise in a larger cell. Nothing that this method gives for defects in this film has been checked against measurements. Against six measured amorphous oxides with Sn or Mg, HSE06's gaps were on average 31% too narrow, and HISS's and DD-PBE0's 12 and 15% off (root mean squares). What follows is of the same method in oxides of In, Ga and Zn alone. We found no measured thermodynamic level or formation energy of this defect in an amorphous film, so those and their trends with composition are unchecked. In crystalline ZnO, r²SCAN makes H on an O site a shallow donor, as is observed. Five of hydrogen's harmonic wavenumbers in crystalline ZnO and In₂O₃ were 5.3% from measured ones in r²SCAN (root mean square, with the stretches' anharmonicity taken out), which just misses our bar of 5%. This defect's two were 8% low and 5% high. HSE06's gap of amorphous InGaZnO₄ is 21% under measured ones, and DD-PBE0's and HISS's are 8 to 9% over."], "members": [{"member": "cell 1, site 140 (In3Y)", "note": "Its trapped form is shallow in r²SCAN.", "r²SCAN": 4.23, "HSE06": 3.74, "DD-PBE0": 3.46, "HISS": 3.69}, {"member": "cell 2, site 88 (In3Y)", "r²SCAN": 4.74, "HSE06": 4.42, "DD-PBE0": 4.12, "HISS": 4.55, "HSE06, relaxed": 4.36}, {"member": "cell 3, site 62 (In2Y2)", "r²SCAN": 4.95, "HSE06": 4.65, "DD-PBE0": 4.36, "HISS": 4.91, "HSE06, relaxed": 4.62}, {"member": "cell 4, site 81 (In4)", "r²SCAN": 4.85, "HSE06": 4.61, "DD-PBE0": 4.31, "HISS": 4.79, "HSE06, relaxed": 4.56}, {"member": "cell 5, site 71 (In4)", "note": "Its trapped form is shallow in r²SCAN.", "r²SCAN": 4.81, "HSE06": 4.41, "DD-PBE0": 4.12, "HISS": 4.44, "HSE06, relaxed": 4.36}, {"member": "cell 6, site 131 (In4)", "note": "Its trapped form is shallow in r²SCAN.", "r²SCAN": 5.47, "HSE06": 5.09, "DD-PBE0": 4.8, "HISS": 5.23, "HSE06, relaxed": 5.03}], "agreement": {"margin": 0.05, "all methods": {"on_each_member's_sign": {"agree": 6, "disagree": 0}, "on_each_pair's_order": {"agree": 12, "disagree": 1, "too_close_to_tell": 2}}, "HSE06 against r²SCAN": {"on_each_member's_sign": {"agree": 6, "disagree": 0}, "on_each_pair's_order": {"agree": 12, "disagree": 0, "too_close_to_tell": 3}, "mean_difference": -0.355, "mean_absolute_difference_as_percent_of_the_mean_size": 7.3, "mean_absolute_difference_in_changes_between_members_as_percent_of_their_mean_size": 23.4}, "DD-PBE0 against r²SCAN": {"on_each_member's_sign": {"agree": 6, "disagree": 0}, "on_each_pair's_order": {"agree": 12, "disagree": 0, "too_close_to_tell": 3}, "mean_difference": -0.647, "mean_absolute_difference_as_percent_of_the_mean_size": 13.4, "mean_absolute_difference_in_changes_between_members_as_percent_of_their_mean_size": 21.8}, "HISS against r²SCAN": {"on_each_member's_sign": {"agree": 6, "disagree": 0}, "on_each_pair's_order": {"agree": 13, "disagree": 1, "too_close_to_tell": 1}, "mean_difference": -0.24, "mean_absolute_difference_as_percent_of_the_mean_size": 5.0, "mean_absolute_difference_in_changes_between_members_as_percent_of_their_mean_size": 50.7}, "HSE06, relaxed against r²SCAN": {"on_each_member's_sign": {"agree": 5, "disagree": 0}, "on_each_pair's_order": {"agree": 8, "disagree": 0, "too_close_to_tell": 2}, "mean_difference": -0.378, "mean_absolute_difference_as_percent_of_the_mean_size": 7.6, "mean_absolute_difference_in_changes_between_members_as_percent_of_their_mean_size": 26.9}}}, {"quantity": "the energy of filling the same site's vacancy from H₂, from charge 0 to +1, for each H and with electrons at the conduction edge, in eV", "methods_and_checks": ["Plane-wave PAW DFT, in periodic amorphous cells of 52 to 72 metal atoms that a learned potential quenched and r²SCAN relaxed. r²SCAN found the structures, and the hybrids are single points there. DD-PBE0 has 1/ε∞ of exact exchange, and HISS is a double range-separated hybrid. \"HSE06, relaxed\" is no single point, but has each structure converged again in HSE06. At each charge DFT relaxed starting structures about the site, and for a full shell that stayed there a learned potential proposed more. The lowest form at the site was taken, which needn't be the lowest in the cell. Where hops were searched, it then settled, step by step, into any lower minimum that it reaches with its electrons kept, either over less than 0.2 eV or, if that minimum is no hop away, by a way no higher than its lowest hop. Values are for the settled form unless they say otherwise. Only forms with the H on metal were searched, and a hydroxyl beside trapped electrons may lie lower, as one did by 1.1 eV in r²SCAN in a cell of amorphous SnO₂. Further electrons count as the defect's if a metal within 4.2 Å of the H has a good share of them, so their trap may be a new bond beside it. Some starts at −1 moved metals, an O or the H by 1 to 3 Å to make room for one, and how fast such a form arises is unknown. The learned potential followed up only the first round of those starts, and only where that gave a new or lower form. A formation energy has the Fermi level at the conduction edge, counts O from ½O₂ and H from ½H₂ at rest, and has Kumagai and Oba's correction for a charge's images. A level (q/q′) is the Fermi level at which those charges tie. Levels are counted from the same method's conduction edge in the perfect cell, with its atoms at rest, so a negative one is in the gap and a positive one in the band. A site that has no such form, as one that traps nothing, has no value. A random sample of defects was repeated, across some tens of amorphous oxides of In or Sn with various other cations. From each method's conduction edge, 136 levels lay on average 0.53 eV higher in r²SCAN than in the RPA with G₀W₀'s edge, and 0.38 higher in HSE06 (20 and 14% of G₀W₀'s gap). DD-PBE0's and HISS's differed from the RPA's by 2 and 4% of it (root mean squares), though their gaps are 19 and 23% wider. None of those was a one-electron level, or that of a hydroxyl's own search. Shallow forms may ionise in a larger cell. Nothing that this method gives for defects in this film has been checked against measurements. Against six measured amorphous oxides with Sn or Mg, HSE06's gaps were on average 31% too narrow, and HISS's and DD-PBE0's 12 and 15% off (root mean squares). What follows is of the same method in oxides of In, Ga and Zn alone. We found no measured thermodynamic level or formation energy of this defect in an amorphous film, so those and their trends with composition are unchecked. In crystalline ZnO, r²SCAN makes H on an O site a shallow donor, as is observed. Five of hydrogen's harmonic wavenumbers in crystalline ZnO and In₂O₃ were 5.3% from measured ones in r²SCAN (root mean square, with the stretches' anharmonicity taken out), which just misses our bar of 5%. This defect's two were 8% low and 5% high. HSE06's gap of amorphous InGaZnO₄ is 21% under measured ones, and DD-PBE0's and HISS's are 8 to 9% over."], "members": [{"member": "cell 1, site 140 (In3Y)", "HSE06": 0.04, "DD-PBE0": 0.33, "HISS": 0.21}, {"member": "cell 3, site 62 (In2Y2)", "r²SCAN": -1.14, "HSE06": -0.89, "DD-PBE0": -0.6, "HISS": -0.77, "HSE06, relaxed": -0.87}, {"member": "cell 4, site 81 (In4)", "r²SCAN": -0.42, "HSE06": -0.24, "DD-PBE0": 0.05, "HSE06, relaxed": -0.2}, {"member": "cell 6, site 131 (In4)", "note": "The bare vacancy is shallow in r²SCAN.", "r²SCAN": -0.55, "HSE06": -0.41, "DD-PBE0": -0.13, "HISS": -0.37, "HSE06, relaxed": -0.36}]}, {"quantity": "the energy of filling the same site's vacancy from H₂, from charge +2 to +1, for each H and with electrons at the conduction edge, in eV", "methods_and_checks": ["Plane-wave PAW DFT, in periodic amorphous cells of 52 to 72 metal atoms that a learned potential quenched and r²SCAN relaxed. r²SCAN found the structures, and the hybrids are single points there. DD-PBE0 has 1/ε∞ of exact exchange, and HISS is a double range-separated hybrid. \"HSE06, relaxed\" is no single point, but has each structure converged again in HSE06. At each charge DFT relaxed starting structures about the site, and for a full shell that stayed there a learned potential proposed more. The lowest form at the site was taken, which needn't be the lowest in the cell. Where hops were searched, it then settled, step by step, into any lower minimum that it reaches with its electrons kept, either over less than 0.2 eV or, if that minimum is no hop away, by a way no higher than its lowest hop. Values are for the settled form unless they say otherwise. Only forms with the H on metal were searched, and a hydroxyl beside trapped electrons may lie lower, as one did by 1.1 eV in r²SCAN in a cell of amorphous SnO₂. Further electrons count as the defect's if a metal within 4.2 Å of the H has a good share of them, so their trap may be a new bond beside it. Some starts at −1 moved metals, an O or the H by 1 to 3 Å to make room for one, and how fast such a form arises is unknown. The learned potential followed up only the first round of those starts, and only where that gave a new or lower form. A formation energy has the Fermi level at the conduction edge, counts O from ½O₂ and H from ½H₂ at rest, and has Kumagai and Oba's correction for a charge's images. A level (q/q′) is the Fermi level at which those charges tie. Levels are counted from the same method's conduction edge in the perfect cell, with its atoms at rest, so a negative one is in the gap and a positive one in the band. A site that has no such form, as one that traps nothing, has no value. A random sample of defects was repeated, across some tens of amorphous oxides of In or Sn with various other cations. From each method's conduction edge, 136 levels lay on average 0.53 eV higher in r²SCAN than in the RPA with G₀W₀'s edge, and 0.38 higher in HSE06 (20 and 14% of G₀W₀'s gap). DD-PBE0's and HISS's differed from the RPA's by 2 and 4% of it (root mean squares), though their gaps are 19 and 23% wider. None of those was a one-electron level, or that of a hydroxyl's own search. Shallow forms may ionise in a larger cell. Nothing that this method gives for defects in this film has been checked against measurements. Against six measured amorphous oxides with Sn or Mg, HSE06's gaps were on average 31% too narrow, and HISS's and DD-PBE0's 12 and 15% off (root mean squares). What follows is of the same method in oxides of In, Ga and Zn alone. We found no measured thermodynamic level or formation energy of this defect in an amorphous film, so those and their trends with composition are unchecked. In crystalline ZnO, r²SCAN makes H on an O site a shallow donor, as is observed. Five of hydrogen's harmonic wavenumbers in crystalline ZnO and In₂O₃ were 5.3% from measured ones in r²SCAN (root mean square, with the stretches' anharmonicity taken out), which just misses our bar of 5%. This defect's two were 8% low and 5% high. HSE06's gap of amorphous InGaZnO₄ is 21% under measured ones, and DD-PBE0's and HISS's are 8 to 9% over."], "members": [{"member": "cell 1, site 140 (In3Y)", "r²SCAN": -0.31, "HSE06": -0.39, "DD-PBE0": -0.71, "HISS": -0.82, "HSE06, relaxed": -0.43}, {"member": "cell 3, site 62 (In2Y2)"}, {"member": "cell 4, site 81 (In4)", "HSE06": -0.04, "DD-PBE0": -0.35, "HISS": -0.54, "HSE06, relaxed": -0.07}, {"member": "cell 6, site 131 (In4)", "r²SCAN": -0.04, "DD-PBE0": -0.5, "HISS": -0.58, "HSE06, relaxed": -0.22}]}, {"quantity": "the barrier of the lowest hop found at charge +1 (from H on metal to a hydroxyl), in eV", "methods_and_checks": ["Plane-wave PAW DFT, in periodic amorphous cells of 52 to 72 metal atoms that a learned potential quenched and r²SCAN relaxed. r²SCAN found the structures, and the hybrids are single points there. DD-PBE0 has 1/ε∞ of exact exchange, and HISS is a double range-separated hybrid. \"HSE06, relaxed\" is no single point, but has each structure converged again in HSE06. At each charge DFT relaxed starting structures about the site, and for a full shell that stayed there a learned potential proposed more. The lowest form at the site was taken, which needn't be the lowest in the cell. Where hops were searched, it then settled, step by step, into any lower minimum that it reaches with its electrons kept, either over less than 0.2 eV or, if that minimum is no hop away, by a way no higher than its lowest hop. Values are for the settled form unless they say otherwise. Only forms with the H on metal were searched, and a hydroxyl beside trapped electrons may lie lower, as one did by 1.1 eV in r²SCAN in a cell of amorphous SnO₂. Further electrons count as the defect's if a metal within 4.2 Å of the H has a good share of them, so their trap may be a new bond beside it. Some starts at −1 moved metals, an O or the H by 1 to 3 Å to make room for one, and how fast such a form arises is unknown. The learned potential followed up only the first round of those starts, and only where that gave a new or lower form. A hop moves an O or H by over 1.5 Å to another site, or changes what an H is bonded to. It keeps any trapped electrons at every minimum and saddle on its way, and in r²SCAN has a barrier back of at least 0.15 eV. Its barrier is r²SCAN's highest saddle over the start, with no zero-point energy or correction for images. Where it has several, those within 0.1 eV of that one were tested too, and some lower ones, as where its prefactor is large. Its rate adds the waiting time over any of them that lengthens the wait by a quarter or more in some method. An untested one may still be the slowest. A rate is along that one way, and counts no time in any minimum but the start. A hop's end may fall further. A single hop may be undone, so these aren't the activation energies of diffusion. A hop is a site's lowest of its sort in r²SCAN, even where the defect would sooner ionise. A site has no value where none of that sort was converged, and may have none where its search suggests a lower one, so those that have one needn't be typical. Nor has it one in a method in which the hop is shallow, with a filled level at its start or a counted saddle over the conduction edge or within 0.3 eV of it. A random sample of defects was repeated, across some tens of amorphous oxides of In or Sn with various other cations. Against the RPA at the same structures, 227 barriers differed by 14% of their mean in r²SCAN, 8% in HSE06, 7% in DD-PBE0 and 18% in HISS (root mean squares). On average r²SCAN's were 7% lower, and HISS's 7% higher. The following tests are of the same methods in amorphous In–Ga–Zn oxides, and not in this film. Converged again in cells eight times as large, in r²SCAN at the lower cutoff, 61 barriers moved by 0.10 eV (root mean square; 12% of their mean), and most where the defect rearranges the film widely. Nine more had saddles whose filled level lay over r²SCAN's conduction edge or within 0.3 eV of it, and at least four of those ionised. Even with their electrons kept at the defect, the nine fell by 25% on average (17% in HSE06 at those structures), and two by over 75%. Nothing that this method gives for defects in this film has been checked against measurements. Against six measured amorphous oxides with Sn or Mg, HSE06's gaps were on average 31% too narrow, and HISS's and DD-PBE0's 12 and 15% off (root mean squares). What follows is of the same method in oxides of In, Ga and Zn alone. We found no measured barrier or rate that is known to be this defect's, so these values are unchecked. Models of films' anneals and transistors' drift that were built on like calculations have missed their tests against measurements."], "members": [{"member": "cell 1, site 140 (In3Y)", "r²SCAN": 0.51, "HSE06": 0.58, "DD-PBE0": 0.59, "HISS": 0.8, "HSE06, relaxed": 0.57}, {"member": "cell 2, site 88 (In3Y)", "note": "In r²SCAN it would probably ionise first.", "r²SCAN": 1.64, "HSE06": 1.56, "DD-PBE0": 1.57, "HISS": 1.67, "HSE06, relaxed": 1.54}, {"member": "cell 3, site 62 (In2Y2)", "r²SCAN": 1.4, "HSE06": 1.24, "DD-PBE0": 1.26, "HISS": 1.21, "HSE06, relaxed": 1.21}, {"member": "cell 4, site 81 (In4)", "r²SCAN": 0.95, "HSE06": 1.05, "DD-PBE0": 1.06, "HISS": 1.33, "HSE06, relaxed": 1.04}, {"member": "cell 5, site 71 (In4)", "r²SCAN": 0.89, "HSE06": 0.93, "DD-PBE0": 0.94, "HISS": 1.16, "HSE06, relaxed": 0.94}, {"member": "cell 6, site 131 (In4)", "note": "In r²SCAN it would probably ionise first.", "r²SCAN": 1.58, "HSE06": 1.59, "DD-PBE0": 1.6, "HISS": 1.8, "HSE06, relaxed": 1.59}], "agreement": {"margin": 0.05, "all methods": {"on_each_member's_sign": {"agree": 6, "disagree": 0}, "on_each_pair's_order": {"agree": 12, "disagree": 2, "too_close_to_tell": 1}}, "HSE06 against r²SCAN": {"on_each_member's_sign": {"agree": 6, "disagree": 0}, "on_each_pair's_order": {"agree": 14, "disagree": 0, "too_close_to_tell": 1}, "mean_difference": -0.00333, "mean_absolute_difference_as_percent_of_the_mean_size": 6.6, "mean_absolute_difference_in_changes_between_members_as_percent_of_their_mean_size": 21.8}, "DD-PBE0 against r²SCAN": {"on_each_member's_sign": {"agree": 6, "disagree": 0}, "on_each_pair's_order": {"agree": 14, "disagree": 0, "too_close_to_tell": 1}, "mean_difference": 0.00833, "mean_absolute_difference_as_percent_of_the_mean_size": 6.7, "mean_absolute_difference_in_changes_between_members_as_percent_of_their_mean_size": 21.2}, "HISS against r²SCAN": {"on_each_member's_sign": {"agree": 6, "disagree": 0}, "on_each_pair's_order": {"agree": 12, "disagree": 2, "too_close_to_tell": 1}, "mean_difference": 0.167, "mean_absolute_difference_as_percent_of_the_mean_size": 19.8, "mean_absolute_difference_in_changes_between_members_as_percent_of_their_mean_size": 45.0}, "HSE06, relaxed against r²SCAN": {"on_each_member's_sign": {"agree": 6, "disagree": 0}, "on_each_pair's_order": {"agree": 14, "disagree": 0, "too_close_to_tell": 1}, "mean_difference": -0.0133, "mean_absolute_difference_as_percent_of_the_mean_size": 7.2, "mean_absolute_difference_in_changes_between_members_as_percent_of_their_mean_size": 23.5}}}, {"quantity": "the barrier of the lowest hop found at charge +1 (H moves among the metals), in eV", "methods_and_checks": ["Plane-wave PAW DFT, in periodic amorphous cells of 52 to 72 metal atoms that a learned potential quenched and r²SCAN relaxed. r²SCAN found the structures, and the hybrids are single points there. DD-PBE0 has 1/ε∞ of exact exchange, and HISS is a double range-separated hybrid. \"HSE06, relaxed\" is no single point, but has each structure converged again in HSE06. At each charge DFT relaxed starting structures about the site, and for a full shell that stayed there a learned potential proposed more. The lowest form at the site was taken, which needn't be the lowest in the cell. Where hops were searched, it then settled, step by step, into any lower minimum that it reaches with its electrons kept, either over less than 0.2 eV or, if that minimum is no hop away, by a way no higher than its lowest hop. Values are for the settled form unless they say otherwise. Only forms with the H on metal were searched, and a hydroxyl beside trapped electrons may lie lower, as one did by 1.1 eV in r²SCAN in a cell of amorphous SnO₂. Further electrons count as the defect's if a metal within 4.2 Å of the H has a good share of them, so their trap may be a new bond beside it. Some starts at −1 moved metals, an O or the H by 1 to 3 Å to make room for one, and how fast such a form arises is unknown. The learned potential followed up only the first round of those starts, and only where that gave a new or lower form. A hop moves an O or H by over 1.5 Å to another site, or changes what an H is bonded to. It keeps any trapped electrons at every minimum and saddle on its way, and in r²SCAN has a barrier back of at least 0.15 eV. Its barrier is r²SCAN's highest saddle over the start, with no zero-point energy or correction for images. Where it has several, those within 0.1 eV of that one were tested too, and some lower ones, as where its prefactor is large. Its rate adds the waiting time over any of them that lengthens the wait by a quarter or more in some method. An untested one may still be the slowest. A rate is along that one way, and counts no time in any minimum but the start. A hop's end may fall further. A single hop may be undone, so these aren't the activation energies of diffusion. A hop is a site's lowest of its sort in r²SCAN, even where the defect would sooner ionise. A site has no value where none of that sort was converged, and may have none where its search suggests a lower one, so those that have one needn't be typical. Nor has it one in a method in which the hop is shallow, with a filled level at its start or a counted saddle over the conduction edge or within 0.3 eV of it. A random sample of defects was repeated, across some tens of amorphous oxides of In or Sn with various other cations. Against the RPA at the same structures, 227 barriers differed by 14% of their mean in r²SCAN, 8% in HSE06, 7% in DD-PBE0 and 18% in HISS (root mean squares). On average r²SCAN's were 7% lower, and HISS's 7% higher. The following tests are of the same methods in amorphous In–Ga–Zn oxides, and not in this film. Converged again in cells eight times as large, in r²SCAN at the lower cutoff, 61 barriers moved by 0.10 eV (root mean square; 12% of their mean), and most where the defect rearranges the film widely. Nine more had saddles whose filled level lay over r²SCAN's conduction edge or within 0.3 eV of it, and at least four of those ionised. Even with their electrons kept at the defect, the nine fell by 25% on average (17% in HSE06 at those structures), and two by over 75%. Nothing that this method gives for defects in this film has been checked against measurements. Against six measured amorphous oxides with Sn or Mg, HSE06's gaps were on average 31% too narrow, and HISS's and DD-PBE0's 12 and 15% off (root mean squares). What follows is of the same method in oxides of In, Ga and Zn alone. We found no measured barrier or rate that is known to be this defect's, so these values are unchecked. Models of films' anneals and transistors' drift that were built on like calculations have missed their tests against measurements."], "members": [{"member": "cell 2, site 88 (In3Y)", "note": "In r²SCAN it would probably ionise first.", "r²SCAN": 1.87, "HSE06": 1.85, "DD-PBE0": 1.86, "HISS": 1.97, "HSE06, relaxed": 1.84}, {"member": "cell 3, site 62 (In2Y2)", "r²SCAN": 0.55, "HSE06": 0.51, "DD-PBE0": 0.51, "HISS": 0.47, "HSE06, relaxed": 0.5}, {"member": "cell 5, site 71 (In4)", "r²SCAN": 0.87, "HSE06": 0.92, "DD-PBE0": 0.91, "HISS": 1.02, "HSE06, relaxed": 0.92}, {"member": "cell 6, site 131 (In4)", "note": "In r²SCAN it would probably ionise first.", "r²SCAN": 2.11, "HSE06": 2.04, "DD-PBE0": 2.05, "HISS": 2.08, "HSE06, relaxed": 2.04}], "agreement": {"margin": 0.05, "all methods": {"on_each_member's_sign": {"agree": 4, "disagree": 0}, "on_each_pair's_order": {"agree": 6, "disagree": 0}}, "HSE06 against r²SCAN": {"on_each_member's_sign": {"agree": 4, "disagree": 0}, "on_each_pair's_order": {"agree": 6, "disagree": 0}, "mean_difference": -0.02, "mean_absolute_difference_as_percent_of_the_mean_size": 3.3, "mean_absolute_difference_in_changes_between_members_as_percent_of_their_mean_size": 6.7}, "DD-PBE0 against r²SCAN": {"on_each_member's_sign": {"agree": 4, "disagree": 0}, "on_each_pair's_order": {"agree": 6, "disagree": 0}, "mean_difference": -0.0175, "mean_absolute_difference_as_percent_of_the_mean_size": 2.8, "mean_absolute_difference_in_changes_between_members_as_percent_of_their_mean_size": 5.8}, "HISS against r²SCAN": {"on_each_member's_sign": {"agree": 4, "disagree": 0}, "on_each_pair's_order": {"agree": 6, "disagree": 0}, "mean_difference": 0.035, "mean_absolute_difference_as_percent_of_the_mean_size": 6.7, "mean_absolute_difference_in_changes_between_members_as_percent_of_their_mean_size": 14.4}, "HSE06, relaxed against r²SCAN": {"on_each_member's_sign": {"agree": 4, "disagree": 0}, "on_each_pair's_order": {"agree": 6, "disagree": 0}, "mean_difference": -0.025, "mean_absolute_difference_as_percent_of_the_mean_size": 3.7, "mean_absolute_difference_in_changes_between_members_as_percent_of_their_mean_size": 6.7}}}]}